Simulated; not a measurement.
{"formula": "FeRu4Zn2Ge", "space_group": "P4/mmm", "property": "electric field gradients and quadrupole couplings", "method": {"name": "r²SCAN", "program": "dft", "known_error": "In our tests on 74 crystals, none a known magnet or with a U, 83 quadrupole couplings lay typically 10% from the measured ones, but small ones can be far off, and in four salts with nearly degenerate d orbitals Fe's Mössbauer splittings were mostly 1.6 to 3 times too large."}, "notes": ["The gradients are for atoms at rest. Vzz is the tensor's principal value of largest size. A coupling is the size of eQVzz/h, for the isotope's tabulated quadrupole moment Q (Stone, IAEA, INDC(NDS)-0833, 2021). A site's number counts its element's sites in the structure's order.", "The remaining notes are on the crystal's structure and ground state.", "r²SCAN puts the magnetic metals Cr, Fe and Co too low in energy beside many of their compounds, so one that has been made can seem unstable, most of all where that element is among its competing phases.", "r²SCAN can give a metal moments that are too large, or that the real one lacks, and can choose the wrong order."], "caution": "Some of these results are doubtful; see the notes after them.", "structure": {"cell": {"a": 4.203, "c": 5.962}, "sites": [["Fe", "1a", 0, 0, 0], ["Ru", "4i", 0, 0.5, 0.2514], ["Zn", "1b", 0, 0, 0.5], ["Zn", "1c", 0.5, 0.5, 0], ["Ge", "1d", 0.5, 0.5, 0.5]], "relaxed_in": "r²SCAN", "starting_structure": "a calculated one from the Open Quantum Materials Database"}, "values": {"sites": {"Fe": {"Vzz_1e21_V_per_m2": 0.46, "asymmetry": 0.64}, "Ru": {"Vzz_1e21_V_per_m2": 1.58, "asymmetry": 0.33, "isotope": "101Ru", "quadrupole_coupling_size_MHz": 17.5, "highest_NQR_line_MHz": 5.15}, "Zn1": {"Vzz_1e21_V_per_m2": -2.11, "asymmetry": 0.05, "Vzz_axis": "along c", "isotope": "67Zn", "quadrupole_coupling_size_MHz": 6.22, "highest_NQR_line_MHz": 1.87}, "Zn2": {"Vzz_1e21_V_per_m2": 2.27, "asymmetry": 0.0, "Vzz_axis": "along c", "isotope": "67Zn", "quadrupole_coupling_size_MHz": 6.7, "highest_NQR_line_MHz": 2.01}, "Ge": {"Vzz_1e21_V_per_m2": 0.16, "asymmetry": 0.76, "isotope": "73Ge", "quadrupole_coupling_size_MHz": 0.766, "highest_NQR_line_MHz": 0.121}}}, "ground_state": {"method": "r²SCAN", "program": "dft", "energy_above_hull_meV_per_atom": 101, "magnetic_order": "antiferromagnetic"}, "notes_on_the_results": {"notes": ["At Fe, Ru and Ge, a coarser mesh of k-points may change the gradient by up to a quarter, or by 0.04 × 10²¹ V/m² where it is small.", "The gradients are those of the magnetic state, whose order, uneven filling of the orbitals or slight distortion can give a site a gradient or an asymmetry that the structure's symmetry forbids. Where it makes a site's atoms differ, the largest is given. Vzz runs from +1.41 to +1.58 at Ru. An NQR line leaves out the hyperfine field of that order, which would split it."]}, "run_times": {"this_property": ["r²SCAN single point with electric field gradients, 2 runs (16 atoms, spin-polarised): 32 s (432 k-points) and 64 s (960 k-points) on 16 vCPUs (AMD EPYC)."]}}